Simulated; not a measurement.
{"formula": "Cs3Mn2O4", "space_group": "P2_1/c", "property": "electric field gradients and quadrupole couplings", "method": {"name": "r²SCAN+U (U = 1.7 eV on Mn)", "program": "dft", "known_error": "In our tests on 74 crystals, none a known magnet or with a U, 83 quadrupole couplings lay typically 10% from the measured ones, but small ones can be far off, and in four salts with nearly degenerate d orbitals Fe's Mössbauer splittings were mostly 1.6 to 3 times too large."}, "notes": ["The gradients are for atoms at rest. Vzz is the tensor's principal value of largest size. A coupling is the size of eQVzz/h, for the isotope's tabulated quadrupole moment Q (Stone, IAEA, INDC(NDS)-0833, 2021). A site's number counts its element's sites in the structure's order.", "The gradients are those of the magnetic state, whose order, uneven filling of the orbitals or slight distortion can give a site a gradient or an asymmetry that the structure's symmetry forbids. Where it makes a site's atoms differ, the largest is given. An NQR line leaves out the hyperfine field of that order, which would split it.", "The remaining notes are on the crystal's structure and ground state.", "In our tests on oxides, the gap in r²SCAN with a U missed measured ones by 0.5 eV on average, and was about as often too wide as too narrow.", "r²SCAN+U can choose the wrong magnetic order, or give one to a crystal that really has none."], "caution": "Some of these results are doubtful; see the notes after them.", "values": {"sites": {"Cs1": {"Vzz_1e21_V_per_m2": 7.34, "asymmetry": 0.53, "isotope": "133Cs", "quadrupole_coupling_size_MHz": 0.609, "highest_NQR_line_MHz": 0.127}, "Cs2": {"Vzz_1e21_V_per_m2": -11.7, "asymmetry": 0.66, "isotope": "133Cs", "quadrupole_coupling_size_MHz": 0.968, "highest_NQR_line_MHz": 0.198}, "Cs3": {"Vzz_1e21_V_per_m2": 9.01, "asymmetry": 0.61, "isotope": "133Cs", "quadrupole_coupling_size_MHz": 0.748, "highest_NQR_line_MHz": 0.154}, "Cs4": {"Vzz_1e21_V_per_m2": -4.92, "asymmetry": 0.76, "isotope": "133Cs", "quadrupole_coupling_size_MHz": 0.408, "highest_NQR_line_MHz": 0.082}, "Cs5": {"Vzz_1e21_V_per_m2": -10.7, "asymmetry": 0.83, "isotope": "133Cs", "quadrupole_coupling_size_MHz": 0.886, "highest_NQR_line_MHz": 0.176}, "Cs6": {"Vzz_1e21_V_per_m2": -9.62, "asymmetry": 0.82, "isotope": "133Cs", "quadrupole_coupling_size_MHz": 0.798, "highest_NQR_line_MHz": 0.159}, "Mn1": {"Vzz_1e21_V_per_m2": -7.25, "asymmetry": 0.04, "Vzz_axis": "along b", "isotope": "55Mn", "quadrupole_coupling_size_MHz": 57.9, "highest_NQR_line_MHz": 17.4}, "Mn2": {"Vzz_1e21_V_per_m2": 3.37, "asymmetry": 0.69, "Vzz_axis": "at 68° to its shortest bond (to O)", "isotope": "55Mn", "quadrupole_coupling_size_MHz": 26.9, "highest_NQR_line_MHz": 7.49}, "Mn3": {"Vzz_1e21_V_per_m2": 3.34, "asymmetry": 0.79, "Vzz_axis": "at 71° to its shortest bond (to O)", "isotope": "55Mn", "quadrupole_coupling_size_MHz": 26.6, "highest_NQR_line_MHz": 7.29}, "Mn4": {"Vzz_1e21_V_per_m2": -7.32, "asymmetry": 0.16, "Vzz_axis": "at 27° to its shortest bond (to O)", "isotope": "55Mn", "quadrupole_coupling_size_MHz": 58.4, "highest_NQR_line_MHz": 17.4}, "O1": {"Vzz_1e21_V_per_m2": 3.4, "asymmetry": 1.0, "isotope": "17O", "quadrupole_coupling_size_MHz": 2.11, "highest_NQR_line_MHz": 0.557}, "O2": {"Vzz_1e21_V_per_m2": 3.29, "asymmetry": 0.57, "isotope": "17O", "quadrupole_coupling_size_MHz": 2.04, "highest_NQR_line_MHz": 0.579}, "O3": {"Vzz_1e21_V_per_m2": 2.89, "asymmetry": 0.86, "isotope": "17O", "quadrupole_coupling_size_MHz": 1.79, "highest_NQR_line_MHz": 0.484}, "O4": {"Vzz_1e21_V_per_m2": 3.48, "asymmetry": 0.56, "isotope": "17O", "quadrupole_coupling_size_MHz": 2.16, "highest_NQR_line_MHz": 0.614}, "O5": {"Vzz_1e21_V_per_m2": 3.43, "asymmetry": 0.49, "isotope": "17O", "quadrupole_coupling_size_MHz": 2.13, "highest_NQR_line_MHz": 0.611}, "O6": {"Vzz_1e21_V_per_m2": 3.42, "asymmetry": 0.9, "isotope": "17O", "quadrupole_coupling_size_MHz": 2.11, "highest_NQR_line_MHz": 0.568}, "O7": {"Vzz_1e21_V_per_m2": 3.55, "asymmetry": 0.45, "isotope": "17O", "quadrupole_coupling_size_MHz": 2.2, "highest_NQR_line_MHz": 0.636}, "O8": {"Vzz_1e21_V_per_m2": -3.12, "asymmetry": 0.97, "isotope": "17O", "quadrupole_coupling_size_MHz": 1.93, "highest_NQR_line_MHz": 0.514}}}, "structure": {"cell": {"a": 12.795, "b": 10.864, "c": 12.758, "beta": 118.77}, "sites": [["Cs", "4e", 0.0069, 0.141, 0.1044], ["Cs", "4e", 0.0914, 0.021, 0.6743], ["Cs", "4e", 0.1363, 0.6724, 0.729], ["Cs", "4e", 0.3416, 0.1603, 0.2673], ["Cs", "4e", 0.4376, 0.0018, 0.8297], ["Cs", "4e", 0.4765, 0.6627, 0.8929], ["Mn", "4e", 0.2007, 0.2424, 0.4508], ["Mn", "4e", 0.2452, 0.5066, 0.0043], ["Mn", "4e", 0.2579, 0.0077, 0.9855], ["Mn", "4e", 0.2979, 0.7432, 0.5444], ["O", "4e", 0.1217, 0.1014, 0.961], ["O", "4e", 0.1474, 0.6453, 0.9777], ["O", "4e", 0.1507, 0.0817, 0.3593], ["O", "4e", 0.2838, 0.6284, 0.4079], ["O", "4e", 0.2883, 0.1355, 0.6016], ["O", "4e", 0.289, 0.5861, 0.6247], ["O", "4e", 0.3223, 0.1406, 0.9391], ["O", "4e", 0.3915, 0.5976, 0.0782]], "relaxed_in": "r²SCAN+U (U = 1.7 eV on Mn)", "starting_structure": "a measured one from the Crystallography Open Database"}, "ground_state": {"method": "r²SCAN+U", "program": "dft", "energy_above_hull_meV_per_atom": 0, "magnetic_order": "antiferromagnetic", "kind_of_order_is_decided_in_this_method": false}, "notes_on_the_results": {"notes": ["By Löwdin's projections, Mn1's d orbitals hold 5.27 electrons, and dxy + dx²−y² − (dxz + dyz)/2 − dz² is −0.02, with z along the axis of Vzz; Mn2's d orbitals hold 5.15 electrons, and dxy + dx²−y² − (dxz + dyz)/2 − dz² is −0.34, with z along the axis of Vzz; Mn4's d orbitals hold 5.27 electrons, and dxy + dx²−y² − (dxz + dyz)/2 − dz² is −0.02, with z along the axis of Vzz. These counts move charge from anions to cations, so they compare only between sites with like neighbours, and to about 0.03 electron. A positive imbalance makes Vzz more positive, but uneven p orbitals, which aren't counted, often outweigh it.", "Where the asymmetry is near 1, Vzz's sign and axis say little.", "The remaining notes are on the crystal's structure and ground state.", "The magnetic order is undecided, since the lowest states are too close to rank with confidence.", "The gap depends on the order: in r²SCAN+U and on the same k-points, another state, with a net moment of 0.5 μB per formula unit, has a gap that is 0.06 eV narrower.", "The electrons with a U may settle in several states, and this is the lowest that a search found in this cell."]}, "run_times": {"this_property": ["r²SCAN+U single point with electric field gradients (72 atoms, 36 k-points, spin-polarised): 5.8 min on 32 vCPUs (Intel Xeon).", "r²SCAN+U single point (72 atoms, 36 k-points, spin-polarised): 4.0 min on 32 vCPUs (Intel Xeon).", "Together these used 5.2 vCPU-hours."]}}